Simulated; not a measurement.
{"formula": "Ag2Mn2GeS6", "space_group": "C2/m", "property": "phonon spectrum", "method": {"name": "harmonic phonons by finite displacements in r²SCAN", "program": "The DFT code for the forces and phonopy 4.13 for the interpolation, with our own scripts for the force constants and sums", "known_error": "In our tests of r²SCAN on magnetic insulators, mostly with a U, the highest optical frequency at Γ, without any longitudinal shift, was typically 1% from the measured one and at worst 35% (17 crystals), and the entropy, which lacks the spins' part, up to 22% too low (4)."}, "notes": ["The force constants are from frozen waves at 8 distinct wavevectors, on a superlattice that is at least 12 Å across.", "Its magnetic state has less symmetry than its space group, as has any distortion that comes with it, which can split modes, and where it makes two kinds of one named point, the softer is listed.", "The sums over the modes are given whether or not the crystal survives to each temperature, and leave out anharmonicity, thermal expansion and the spins' part.", "An instability between the calculated wavevectors could be missed, as could a weak one to a uniform strain.", "The Debye temperature is that of a Debye spectrum with the same mean frequency, and can lie far from the usual one, which rests on the sound waves.", "The dispersion's lines are in the reciprocal axes of the conventional cell, and run from Γ up to the wave that doubles the primitive cell. A point with * is interpolated, which is least sure for the lowest branches, and can make a real mode imaginary. The moments make some equivalent directions unlike. Each line is only one of those, and its indices don't say which. Without the LO–TO splitting, its longitudinal modes may be too low at ζ = 0, and any interpolated point is less sure.", "Wavevectors q are in the reciprocal axes of the conventional cell. After ≡ comes the shortest equivalent one.", "The remaining notes are on the crystal's structure and ground state.", "r²SCAN can choose the wrong magnetic order, or give one to a crystal that really has none."], "caution": "Some of these results are doubtful; see the notes after them.", "structure": {"cell": {"a": 6.373, "b": 10.261, "c": 6.699, "beta": 101.33}, "sites": [["Ag", "4g", 0, 0.1573, 0], ["Mn", "4h", 0, 0.3362, 0.5], ["Ge", "2c", 0, 0, 0.5], ["S", "4i", 0.7068, 0, 0.6958], ["S", "8j", -0.184, 0.1676, 0.2897]], "relaxed_in": "r²SCAN", "starting_structure": "a calculated one from the Alexandria database"}, "values": {"has_imaginary_modes": false, "highest_frequency_cm-1": 357, "optical_frequencies_at_gamma_cm-1": [34, 41, 43, 48, 104, 105, 108, 136, 143, 165, 172, 190, 200, 202, 213, 221, 244, 249, 251, 266, 267, 280, 283, 285, 293, 312, 316, 322, 325, 349], "frequencies_at_zone_boundary_cm-1": {"q = (0, 0, 1/2)": [24, 27, 28, 39, 43, 43, 94, 100, 102, 108, 119, 137, 164, 176, 194, 195, 205, 207, 234, 239, 243, 246, 251, 274, 276, 277, 283, 298, 316, 322, 325, 333, 357], "q = (1/2, 1/2, 0)": [27, 36, 39, 48, 56, 71, 84, 104, 108, 114, 134, 137, 143, 146, 190, 205, 207, 212, 230, 236, 245, 251, 254, 264, 281, 292, 301, 301, 309, 325, 328, 330, 339], "q = (1/2, 1/2, 1/2)": [27, 33, 40, 41, 74, 84, 89, 108, 109, 113, 115, 137, 140, 143, 193, 203, 205, 222, 223, 240, 243, 252, 257, 264, 276, 294, 297, 304, 313, 317, 331, 334, 337], "q = (1, 0, 1/2) ≡ (0, 1, 1/2)": [30, 32, 39, 48, 83, 95, 96, 101, 105, 110, 113, 124, 155, 156, 166, 192, 194, 214, 231, 236, 253, 257, 274, 278, 285, 293, 300, 301, 303, 305, 329, 330, 341], "q = (1, 0, 0) ≡ (0, 1, 0)": [31, 32, 40, 46, 67, 70, 88, 99, 113, 122, 131, 139, 157, 158, 165, 198, 211, 219, 224, 227, 227, 257, 266, 278, 278, 291, 292, 303, 305, 313, 337, 339, 350]}, "dispersion_cm-1": {"(ζ, 0, 0)": {"ζ = 0": [0, 0, 0, 34, 41, 43, 48, 104, 105, 108, 136, 143, 165, 172, 190, 200, 202, 213, 221, 244, 249, 251, 266, 267, 280, 283, 285, 293, 312, 316, 322, 325, 349], "ζ = 1/2*": [27, 37, 38, 48, 53, 78, 89, 92, 107, 114, 122, 124, 144, 174, 187, 208, 211, 213, 225, 228, 239, 261, 266, 269, 283, 286, 294, 298, 301, 313, 331, 335, 350], "ζ = 1": [31, 32, 40, 46, 67, 70, 88, 99, 113, 122, 131, 139, 157, 158, 165, 198, 211, 219, 224, 227, 227, 257, 266, 278, 278, 291, 292, 303, 305, 313, 337, 339, 350]}, "(0, ζ, 0)": {"ζ = 0": [0, 0, 0, 34, 41, 43, 48, 104, 105, 108, 136, 143, 165, 172, 190, 200, 202, 213, 221, 244, 249, 251, 266, 267, 280, 283, 285, 293, 312, 316, 322, 325, 349], "ζ = 1/2*": [24, 30, 33, 41, 46, 64, 86, 98, 99, 125, 138, 141, 146, 163, 183, 200, 204, 214, 219, 233, 242, 253, 264, 268, 274, 289, 298, 305, 314, 322, 329, 331, 337], "ζ = 1": [31, 32, 40, 46, 67, 70, 88, 99, 113, 122, 131, 139, 157, 158, 165, 198, 211, 219, 224, 227, 227, 257, 266, 278, 278, 291, 292, 303, 305, 313, 337, 339, 350]}, "(0, 0, ζ)": {"ζ = 0": [0, 0, 0, 34, 41, 43, 48, 104, 105, 108, 136, 143, 165, 172, 190, 200, 202, 213, 221, 244, 249, 251, 266, 267, 280, 283, 285, 293, 312, 316, 322, 325, 349], "ζ = 1/4*": [17, 18, 32, 40, 43, 46, 58, 100, 105, 109, 135, 137, 164, 174, 192, 196, 206, 209, 225, 244, 247, 248, 261, 266, 279, 282, 282, 296, 316, 320, 323, 329, 353], "ζ = 1/2": [24, 27, 28, 39, 43, 43, 94, 100, 102, 108, 119, 137, 164, 176, 194, 195, 205, 207, 234, 239, 243, 246, 251, 274, 276, 277, 283, 298, 316, 322, 325, 333, 357]}}, "density_of_states": {"bin_width_cm-1": 20, "percent_of_modes": [0, 8, 6, 3, 6, 7, 7, 4, 3, 4, 8, 6, 7, 7, 8, 7, 8, 2]}, "mean_frequency_cm-1": 192, "mean_frequency_by_element_cm-1": {"Ag": 70, "Mn": 183, "Ge": 167, "S": 240}, "debye_temperature_of_the_mean_frequency_K": 368, "widest_gap_cm-1": 0, "zero_point_energy_meV_per_atom": 35.7, "vibrational_free_energy_meV_per_atom": {"50 K": 35, "100 K": 30, "200 K": 11, "298 K": -18, "600 K": -151, "1000 K": -385}, "vibrational_entropy_J_per_K_mol_atoms": {"50 K": 5.0, "100 K": 12.1, "200 K": 24.3, "298 K": 33.1, "600 K": 49.7, "1000 K": 62.3}, "isochoric_heat_capacity_J_per_K_mol_atoms": {"50 K": 6.9, "100 K": 14.0, "200 K": 20.8, "298 K": 22.9, "600 K": 24.4, "1000 K": 24.7}, "isochoric_specific_heat_at_298_K_J_per_g_K": 0.426, "mean_on_site_force_constant_N_per_m": {"Ag": 56, "Mn": 139, "Ge": 145, "S": 119}, "rms_displacement_along_one_axis_at_298_K_Å": {"Ag": 0.198, "Mn": 0.106, "Ge": 0.099, "S": 0.099}, "rms_displacement_along_one_axis_at_0_K_Å": {"Ag": 0.059, "Mn": 0.048, "Ge": 0.043, "S": 0.052}, "rms_displacement_by_axis_at_298_K_Å": {"Ag": {"a": 0.199, "b": 0.242, "c": 0.115}, "Mn": {"a": 0.108, "b": 0.085, "c": 0.123}, "Ge": {"a": 0.105, "b": 0.085, "c": 0.106}, "S": {"a": 0.1, "b": 0.093, "c": 0.102}}}, "ground_state": {"method": "r²SCAN", "program": "dft", "energy_above_hull_meV_per_atom": 61, "magnetic_order": "antiferromagnetic"}, "notes_on_the_results": {"notes": ["No Born charges could be had, so the LO–TO splitting is left out near Γ, and the top of each band of modes may be too low. So may the highest frequency, and any gap between the bands may be too wide or not be real.", "The zone's boundary is listed only where a wave doubles the cell. The softest mode there has 47% of its kinetic energy on S, 27% on Mn and 25% on Ge, and moves the atoms mostly along a. Ge moves furthest.", "The spectrum has no gap wider than 6 cm⁻¹.", "The forces are those of its calculated antiferromagnetic order at 0 K.", "The remaining notes are on the crystal's structure and ground state.", "The crystal's relaxation moved far from the starting structure.", "Without a U, the gap in r²SCAN of a compound with moments on an open d shell can be several times too narrow."]}, "run_times": {"this_property": ["r²SCAN single point, 163 runs (spin-polarised): from 79 s (22 atoms, 192 k-points) to 6.0 min (44 atoms, 96 k-points) on 16 vCPUs (AMD EPYC), summing to 8.2 h.", "PBEsol+U single point, 4 runs (22 atoms, spin-polarised): from 14 s (12 k-points, light settings) to 26 s (24 k-points) on 4 vCPUs (AMD EPYC), summing to 80 s.", "PBEsol+U single point (22 atoms, 240 k-points, spin-polarised): 46 s on 16 vCPUs (AMD EPYC).", "PBEsol+U search for the lowest filling of the orbitals, 2 runs (22 atoms, 8 k-points, spin-polarised, light settings): 20 to 25 s each on 4 vCPUs (AMD EPYC).", "PBEsol+U relaxation, 2 runs (22 atoms, spin-polarised): 36 s (60 k-points, 8 steps) and 44 s (100 k-points, 4 steps) on 16 vCPUs (AMD EPYC).", "PBEsol+U single point with band energies (22 atoms, 240 k-points, bands at 298 k-points, spin-polarised): 1.9 min on 16 vCPUs (AMD EPYC).", "phonopy, phonon spectrum and thermal properties from given force constants (11 atoms): 2 s on 4 vCPUs (AMD EPYC).", "phonopy, phonon density of states from given force constants (11 atoms): 2 s on 4 vCPUs (AMD EPYC).", "phonopy, phonon dispersion from given force constants (11 atoms): 1 s on 4 vCPUs (AMD EPYC).", "Together these used 133 vCPU-hours."]}}